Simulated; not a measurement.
{"series": "on α-cristobalite SiO₂(101) with 4.9 single silanols per nm²: M(OMe)₃ binds at O–H and loses OMe as MeOH", "what_changes": "the central atom M", "about": "These values are gathered from the members' own records, and the series may have further members that aren't given here. A pair of members is compared in the methods that have both. The methods disagree on it if two put it in opposite orders, each by more than any stated margin, and it's otherwise too close to tell if one is within that margin. Signs are counted likewise. A percentage is null where the mean size is within the margin. Agreement between methods doesn't show that they're right.", "quantities": [{"quantity": "the barrier from the lowest earlier minimum on the surface to the saddle, in eV", "methods_and_checks": ["Plane-wave PAW DFT on slabs in VASP 6.6.1, with no zero-point terms. A learned potential proposed the structures, r²SCAN+rVV10 converged them, and any other method is a single point on those. This sort of step missed our check against measurements. Against 4 measured apparent activation energies, of silanes with silica's OH and of water with Al–CH₃, with zero-point terms added, r²SCAN+rVV10 was off by 0.27 eV on average (31% of their mean size), and too low in 2. On the same structures the error was 0.26 eV (30%) in HSE06-D3(BJ), 0.28 eV (33%) in rev-vdW-DF2, 0.48 eV (56%) in RPBE. Of 5 differences over 0.3 eV between those cases, r²SCAN+rVV10 had the right sign in 3, and was off by 0.45 eV (55%) on average. One reference was measured in supercritical CO₂, and one is our slope through two measured rates. No barrier of a metal precursor, or on a nitride, was checked. As a rough test of energies, one molecule's ligand exchanges in r²SCAN+rVV10 released this share of a whole cycle's measured heat, which includes the film's condensation: 72% for Al₂O₃. These checks, and any counts of repeated searches, are from calculations in our DFT code, another code. On our DFT code's structures for 81 cases, VASP's barriers and energies differed from that code's by a mean 0.016 eV in r²SCAN+rVV10 (1.4% of their mean size), by 0.009 eV or less in HSE06-D3(BJ) and RPBE (under 1%), and by 0.031 eV in rev-vdW-DF2 (3%). In the 38 quickest of 64 cases that were repeated whole, r²SCAN+rVV10's values differed by a median 0.013 eV (1%). But three of those searches ended with another path or site, and had values up to fourfold, or 1.5 eV, apart. RPBE has no dispersion term, so can put a state that dispersion binds, as it does a large adsorbed molecule, far too high. The methods' agreement is therefore also counted without it. A value “on a cluster” is a hybrid's on the slab, corrected to the named method on a cluster that is cut from it, and so isn't independent of that hybrid's."], "members": [{"member": "Al (monomer)", "r²SCAN+rVV10": 0.25, "HSE06-D3(BJ)": 0.29, "rev-vdW-DF2": 0.17, "RPBE": 0.21, "ωB97M-V on a cluster": 0.4}, {"member": "B", "r²SCAN+rVV10": 1.09, "CCSD(T) on a cluster": 1.28, "HSE06-D3(BJ)": 1.19, "rev-vdW-DF2": 0.98, "RPBE": 1.3, "ωB97M-V on a cluster": 1.27}], "agreement": {"margin": 0.03, "all methods but RPBE and ωB97M-V on a cluster and CCSD(T) on a cluster": {"on_each_member's_sign": {"agree": 2, "disagree": 0}, "on_each_pair's_order": {"agree": 1, "disagree": 0}}, "all methods": {"on_each_member's_sign": {"agree": 2, "disagree": 0}, "on_each_pair's_order": {"agree": 1, "disagree": 0}}, "HSE06-D3(BJ) against r²SCAN+rVV10": {"on_each_member's_sign": {"agree": 2, "disagree": 0}, "on_each_pair's_order": {"agree": 1, "disagree": 0}, "mean_difference": 0.07, "mean_absolute_difference_as_percent_of_the_mean_size": 10.4, "mean_absolute_difference_in_changes_between_members_as_percent_of_their_mean_size": 7.1}, "rev-vdW-DF2 against r²SCAN+rVV10": {"on_each_member's_sign": {"agree": 2, "disagree": 0}, "on_each_pair's_order": {"agree": 1, "disagree": 0}, "mean_difference": -0.095, "mean_absolute_difference_as_percent_of_the_mean_size": 14.2, "mean_absolute_difference_in_changes_between_members_as_percent_of_their_mean_size": 3.6}, "RPBE against r²SCAN+rVV10": {"on_each_member's_sign": {"agree": 2, "disagree": 0}, "on_each_pair's_order": {"agree": 1, "disagree": 0}, "mean_difference": 0.085, "mean_absolute_difference_as_percent_of_the_mean_size": 18.7, "mean_absolute_difference_in_changes_between_members_as_percent_of_their_mean_size": 29.8}, "ωB97M-V on a cluster against r²SCAN+rVV10": {"on_each_member's_sign": {"agree": 2, "disagree": 0}, "on_each_pair's_order": {"agree": 1, "disagree": 0}, "mean_difference": 0.165, "mean_absolute_difference_as_percent_of_the_mean_size": 24.6, "mean_absolute_difference_in_changes_between_members_as_percent_of_their_mean_size": 3.6}}}, {"quantity": "the largest rise on the whole way from the reactants to the products, any desorption included, in eV", "methods_and_checks": ["Plane-wave PAW DFT on slabs in VASP 6.6.1, with no zero-point terms. A learned potential proposed the structures, r²SCAN+rVV10 converged them, and any other method is a single point on those. This sort of step missed our check against measurements. Against 4 measured apparent activation energies, of silanes with silica's OH and of water with Al–CH₃, with zero-point terms added, r²SCAN+rVV10 was off by 0.27 eV on average (31% of their mean size), and too low in 2. On the same structures the error was 0.26 eV (30%) in HSE06-D3(BJ), 0.28 eV (33%) in rev-vdW-DF2, 0.48 eV (56%) in RPBE. Of 5 differences over 0.3 eV between those cases, r²SCAN+rVV10 had the right sign in 3, and was off by 0.45 eV (55%) on average. One reference was measured in supercritical CO₂, and one is our slope through two measured rates. No barrier of a metal precursor, or on a nitride, was checked. As a rough test of energies, one molecule's ligand exchanges in r²SCAN+rVV10 released this share of a whole cycle's measured heat, which includes the film's condensation: 72% for Al₂O₃. These checks, and any counts of repeated searches, are from calculations in our DFT code, another code. On our DFT code's structures for 81 cases, VASP's barriers and energies differed from that code's by a mean 0.016 eV in r²SCAN+rVV10 (1.4% of their mean size), by 0.009 eV or less in HSE06-D3(BJ) and RPBE (under 1%), and by 0.031 eV in rev-vdW-DF2 (3%). In the 38 quickest of 64 cases that were repeated whole, r²SCAN+rVV10's values differed by a median 0.013 eV (1%). But three of those searches ended with another path or site, and had values up to fourfold, or 1.5 eV, apart. RPBE has no dispersion term, so can put a state that dispersion binds, as it does a large adsorbed molecule, far too high. The methods' agreement is therefore also counted without it. A value “on a cluster” is a hybrid's on the slab, corrected to the named method on a cluster that is cut from it, and so isn't independent of that hybrid's."], "members": [{"member": "Al (monomer)", "r²SCAN+rVV10": 1.17, "HSE06-D3(BJ)": 1.07, "rev-vdW-DF2": 1.08, "RPBE": 0.61, "ωB97M-V on a cluster": 1.07}, {"member": "B", "r²SCAN+rVV10": 1.09, "CCSD(T) on a cluster": 1.28, "HSE06-D3(BJ)": 1.19, "rev-vdW-DF2": 0.98, "RPBE": 1.4, "ωB97M-V on a cluster": 1.27}], "agreement": {"margin": 0.03, "all methods but RPBE and ωB97M-V on a cluster and CCSD(T) on a cluster": {"on_each_member's_sign": {"agree": 2, "disagree": 0}, "on_each_pair's_order": {"agree": 0, "disagree": 1}}, "all methods": {"on_each_member's_sign": {"agree": 2, "disagree": 0}, "on_each_pair's_order": {"agree": 0, "disagree": 1}}, "HSE06-D3(BJ) against r²SCAN+rVV10": {"on_each_member's_sign": {"agree": 2, "disagree": 0}, "on_each_pair's_order": {"agree": 0, "disagree": 1}, "mean_difference": 0.0, "mean_absolute_difference_as_percent_of_the_mean_size": 8.8, "mean_absolute_difference_in_changes_between_members_as_percent_of_their_mean_size": 250.0}, "rev-vdW-DF2 against r²SCAN+rVV10": {"on_each_member's_sign": {"agree": 2, "disagree": 0}, "on_each_pair's_order": {"agree": 1, "disagree": 0}, "mean_difference": -0.1, "mean_absolute_difference_as_percent_of_the_mean_size": 8.8, "mean_absolute_difference_in_changes_between_members_as_percent_of_their_mean_size": 25.0}, "RPBE against r²SCAN+rVV10": {"on_each_member's_sign": {"agree": 2, "disagree": 0}, "on_each_pair's_order": {"agree": 0, "disagree": 1}, "mean_difference": -0.125, "mean_absolute_difference_as_percent_of_the_mean_size": 38.5, "mean_absolute_difference_in_changes_between_members_as_percent_of_their_mean_size": 1087.5}, "ωB97M-V on a cluster against r²SCAN+rVV10": {"on_each_member's_sign": {"agree": 2, "disagree": 0}, "on_each_pair's_order": {"agree": 0, "disagree": 1}, "mean_difference": 0.04, "mean_absolute_difference_as_percent_of_the_mean_size": 12.4, "mean_absolute_difference_in_changes_between_members_as_percent_of_their_mean_size": 350.0}}}, {"quantity": "the saddle's energy from the gas, in eV", "methods_and_checks": ["Plane-wave PAW DFT on slabs in VASP 6.6.1, with no zero-point terms. A learned potential proposed the structures, r²SCAN+rVV10 converged them, and any other method is a single point on those. This sort of step missed our check against measurements. Against 4 measured apparent activation energies, of silanes with silica's OH and of water with Al–CH₃, with zero-point terms added, r²SCAN+rVV10 was off by 0.27 eV on average (31% of their mean size), and too low in 2. On the same structures the error was 0.26 eV (30%) in HSE06-D3(BJ), 0.28 eV (33%) in rev-vdW-DF2, 0.48 eV (56%) in RPBE. Of 5 differences over 0.3 eV between those cases, r²SCAN+rVV10 had the right sign in 3, and was off by 0.45 eV (55%) on average. One reference was measured in supercritical CO₂, and one is our slope through two measured rates. No barrier of a metal precursor, or on a nitride, was checked. As a rough test of energies, one molecule's ligand exchanges in r²SCAN+rVV10 released this share of a whole cycle's measured heat, which includes the film's condensation: 72% for Al₂O₃. These checks, and any counts of repeated searches, are from calculations in our DFT code, another code. On our DFT code's structures for 81 cases, VASP's barriers and energies differed from that code's by a mean 0.016 eV in r²SCAN+rVV10 (1.4% of their mean size), by 0.009 eV or less in HSE06-D3(BJ) and RPBE (under 1%), and by 0.031 eV in rev-vdW-DF2 (3%). In the 38 quickest of 64 cases that were repeated whole, r²SCAN+rVV10's values differed by a median 0.013 eV (1%). But three of those searches ended with another path or site, and had values up to fourfold, or 1.5 eV, apart. RPBE has no dispersion term, so can put a state that dispersion binds, as it does a large adsorbed molecule, far too high. The methods' agreement is therefore also counted without it. A value “on a cluster” is a hybrid's on the slab, corrected to the named method on a cluster that is cut from it, and so isn't independent of that hybrid's."], "members": [{"member": "Al (monomer)", "r²SCAN+rVV10": -1.72, "HSE06-D3(BJ)": -1.64, "rev-vdW-DF2": -1.6, "RPBE": -0.59, "ωB97M-V on a cluster": -1.5}, {"member": "B", "r²SCAN+rVV10": 0.14, "CCSD(T) on a cluster": 0.34, "HSE06-D3(BJ)": 0.25, "rev-vdW-DF2": 0.14, "RPBE": 1.4, "ωB97M-V on a cluster": 0.33}], "agreement": {"margin": 0.03, "all methods but RPBE and ωB97M-V on a cluster and CCSD(T) on a cluster": {"on_each_member's_sign": {"agree": 2, "disagree": 0}, "on_each_pair's_order": {"agree": 1, "disagree": 0}}, "all methods": {"on_each_member's_sign": {"agree": 2, "disagree": 0}, "on_each_pair's_order": {"agree": 1, "disagree": 0}}, "HSE06-D3(BJ) against r²SCAN+rVV10": {"on_each_member's_sign": {"agree": 2, "disagree": 0}, "on_each_pair's_order": {"agree": 1, "disagree": 0}, "mean_difference": 0.095, "mean_absolute_difference_as_percent_of_the_mean_size": 10.2, "mean_absolute_difference_in_changes_between_members_as_percent_of_their_mean_size": 1.6}, "rev-vdW-DF2 against r²SCAN+rVV10": {"on_each_member's_sign": {"agree": 2, "disagree": 0}, "on_each_pair's_order": {"agree": 1, "disagree": 0}, "mean_difference": 0.06, "mean_absolute_difference_as_percent_of_the_mean_size": 6.5, "mean_absolute_difference_in_changes_between_members_as_percent_of_their_mean_size": 6.5}, "RPBE against r²SCAN+rVV10": {"on_each_member's_sign": {"agree": 2, "disagree": 0}, "on_each_pair's_order": {"agree": 1, "disagree": 0}, "mean_difference": 1.19, "mean_absolute_difference_as_percent_of_the_mean_size": 128.5, "mean_absolute_difference_in_changes_between_members_as_percent_of_their_mean_size": 7.0}, "ωB97M-V on a cluster against r²SCAN+rVV10": {"on_each_member's_sign": {"agree": 2, "disagree": 0}, "on_each_pair's_order": {"agree": 1, "disagree": 0}, "mean_difference": 0.205, "mean_absolute_difference_as_percent_of_the_mean_size": 22.0, "mean_absolute_difference_in_changes_between_members_as_percent_of_their_mean_size": 1.6}}}, {"quantity": "the adsorption energy, in eV", "methods_and_checks": ["Plane-wave PAW DFT on slabs in VASP 6.6.1, with no zero-point terms. A learned potential proposed the structures, r²SCAN+rVV10 converged them, and any other method is a single point on those. This sort of step missed our check against measurements. Against 4 measured apparent activation energies, of silanes with silica's OH and of water with Al–CH₃, with zero-point terms added, r²SCAN+rVV10 was off by 0.27 eV on average (31% of their mean size), and too low in 2. On the same structures the error was 0.26 eV (30%) in HSE06-D3(BJ), 0.28 eV (33%) in rev-vdW-DF2, 0.48 eV (56%) in RPBE. Of 5 differences over 0.3 eV between those cases, r²SCAN+rVV10 had the right sign in 3, and was off by 0.45 eV (55%) on average. One reference was measured in supercritical CO₂, and one is our slope through two measured rates. No barrier of a metal precursor, or on a nitride, was checked. As a rough test of energies, one molecule's ligand exchanges in r²SCAN+rVV10 released this share of a whole cycle's measured heat, which includes the film's condensation: 72% for Al₂O₃. These checks, and any counts of repeated searches, are from calculations in our DFT code, another code. On our DFT code's structures for 81 cases, VASP's barriers and energies differed from that code's by a mean 0.016 eV in r²SCAN+rVV10 (1.4% of their mean size), by 0.009 eV or less in HSE06-D3(BJ) and RPBE (under 1%), and by 0.031 eV in rev-vdW-DF2 (3%). In the 38 quickest of 64 cases that were repeated whole, r²SCAN+rVV10's values differed by a median 0.013 eV (1%). But three of those searches ended with another path or site, and had values up to fourfold, or 1.5 eV, apart. RPBE has no dispersion term, so can put a state that dispersion binds, as it does a large adsorbed molecule, far too high. The methods' agreement is therefore also counted without it. A value “on a cluster” is a hybrid's on the slab, corrected to the named method on a cluster that is cut from it, and so isn't independent of that hybrid's."], "members": [{"member": "Al (monomer)", "r²SCAN+rVV10": -1.97, "HSE06-D3(BJ)": -1.93, "rev-vdW-DF2": -1.77, "RPBE": -0.8, "ωB97M-V on a cluster": -1.9}, {"member": "B", "r²SCAN+rVV10": -0.95, "CCSD(T) on a cluster": -0.94, "HSE06-D3(BJ)": -0.94, "rev-vdW-DF2": -0.84, "RPBE": 0.1, "ωB97M-V on a cluster": -0.94}], "agreement": {"margin": 0.03, "all methods but RPBE and ωB97M-V on a cluster and CCSD(T) on a cluster": {"on_each_member's_sign": {"agree": 2, "disagree": 0}, "on_each_pair's_order": {"agree": 1, "disagree": 0}}, "all methods": {"on_each_member's_sign": {"agree": 1, "disagree": 1}, "on_each_pair's_order": {"agree": 1, "disagree": 0}}, "HSE06-D3(BJ) against r²SCAN+rVV10": {"on_each_member's_sign": {"agree": 2, "disagree": 0}, "on_each_pair's_order": {"agree": 1, "disagree": 0}, "mean_difference": 0.025, "mean_absolute_difference_as_percent_of_the_mean_size": 1.7, "mean_absolute_difference_in_changes_between_members_as_percent_of_their_mean_size": 2.9}, "rev-vdW-DF2 against r²SCAN+rVV10": {"on_each_member's_sign": {"agree": 2, "disagree": 0}, "on_each_pair's_order": {"agree": 1, "disagree": 0}, "mean_difference": 0.155, "mean_absolute_difference_as_percent_of_the_mean_size": 10.6, "mean_absolute_difference_in_changes_between_members_as_percent_of_their_mean_size": 8.8}, "RPBE against r²SCAN+rVV10": {"on_each_member's_sign": {"agree": 1, "disagree": 1}, "on_each_pair's_order": {"agree": 1, "disagree": 0}, "mean_difference": 1.11, "mean_absolute_difference_as_percent_of_the_mean_size": 76.0, "mean_absolute_difference_in_changes_between_members_as_percent_of_their_mean_size": 11.8}, "ωB97M-V on a cluster against r²SCAN+rVV10": {"on_each_member's_sign": {"agree": 2, "disagree": 0}, "on_each_pair's_order": {"agree": 1, "disagree": 0}, "mean_difference": 0.04, "mean_absolute_difference_as_percent_of_the_mean_size": 2.7, "mean_absolute_difference_in_changes_between_members_as_percent_of_their_mean_size": 5.9}}}, {"quantity": "the reaction energy, in eV", "methods_and_checks": ["Plane-wave PAW DFT on slabs in VASP 6.6.1, with no zero-point terms. A learned potential proposed the structures, r²SCAN+rVV10 converged them, and any other method is a single point on those. This sort of step missed our check against measurements. Against 4 measured apparent activation energies, of silanes with silica's OH and of water with Al–CH₃, with zero-point terms added, r²SCAN+rVV10 was off by 0.27 eV on average (31% of their mean size), and too low in 2. On the same structures the error was 0.26 eV (30%) in HSE06-D3(BJ), 0.28 eV (33%) in rev-vdW-DF2, 0.48 eV (56%) in RPBE. Of 5 differences over 0.3 eV between those cases, r²SCAN+rVV10 had the right sign in 3, and was off by 0.45 eV (55%) on average. One reference was measured in supercritical CO₂, and one is our slope through two measured rates. No barrier of a metal precursor, or on a nitride, was checked. As a rough test of energies, one molecule's ligand exchanges in r²SCAN+rVV10 released this share of a whole cycle's measured heat, which includes the film's condensation: 72% for Al₂O₃. These checks, and any counts of repeated searches, are from calculations in our DFT code, another code. On our DFT code's structures for 81 cases, VASP's barriers and energies differed from that code's by a mean 0.016 eV in r²SCAN+rVV10 (1.4% of their mean size), by 0.009 eV or less in HSE06-D3(BJ) and RPBE (under 1%), and by 0.031 eV in rev-vdW-DF2 (3%). In the 38 quickest of 64 cases that were repeated whole, r²SCAN+rVV10's values differed by a median 0.013 eV (1%). But three of those searches ended with another path or site, and had values up to fourfold, or 1.5 eV, apart. RPBE has no dispersion term, so can put a state that dispersion binds, as it does a large adsorbed molecule, far too high. The methods' agreement is therefore also counted without it. A value “on a cluster” is a hybrid's on the slab, corrected to the named method on a cluster that is cut from it, and so isn't independent of that hybrid's."], "members": [{"member": "Al (monomer)", "r²SCAN+rVV10": -1.75, "HSE06-D3(BJ)": -1.75, "rev-vdW-DF2": -1.6, "RPBE": -1.01}, {"member": "B", "r²SCAN+rVV10": -0.4, "CCSD(T) on a cluster": -0.43, "HSE06-D3(BJ)": -0.45, "rev-vdW-DF2": -0.36, "RPBE": 0.06, "ωB97M-V on a cluster": -0.44}], "agreement": {"margin": 0.03, "all methods but RPBE and CCSD(T) on a cluster and ωB97M-V on a cluster": {"on_each_member's_sign": {"agree": 2, "disagree": 0}, "on_each_pair's_order": {"agree": 1, "disagree": 0}}, "all methods": {"on_each_member's_sign": {"agree": 1, "disagree": 1}, "on_each_pair's_order": {"agree": 1, "disagree": 0}}, "HSE06-D3(BJ) against r²SCAN+rVV10": {"on_each_member's_sign": {"agree": 2, "disagree": 0}, "on_each_pair's_order": {"agree": 1, "disagree": 0}, "mean_difference": -0.025, "mean_absolute_difference_as_percent_of_the_mean_size": 2.3, "mean_absolute_difference_in_changes_between_members_as_percent_of_their_mean_size": 3.7}, "rev-vdW-DF2 against r²SCAN+rVV10": {"on_each_member's_sign": {"agree": 2, "disagree": 0}, "on_each_pair's_order": {"agree": 1, "disagree": 0}, "mean_difference": 0.095, "mean_absolute_difference_as_percent_of_the_mean_size": 8.8, "mean_absolute_difference_in_changes_between_members_as_percent_of_their_mean_size": 8.1}, "RPBE against r²SCAN+rVV10": {"on_each_member's_sign": {"agree": 1, "disagree": 1}, "on_each_pair's_order": {"agree": 1, "disagree": 0}, "mean_difference": 0.6, "mean_absolute_difference_as_percent_of_the_mean_size": 55.8, "mean_absolute_difference_in_changes_between_members_as_percent_of_their_mean_size": 20.7}}}]}